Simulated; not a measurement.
{"formula": "Ta7Fe6B8", "space_group": "P6/m", "property": "electric field gradients and quadrupole couplings", "method": {"name": "r²SCAN", "program": "dft", "known_error": "In our tests on 74 crystals, none a known magnet or with a U, 83 quadrupole couplings lay typically 10% from the measured ones, but small ones can be far off, and in four salts with nearly degenerate d orbitals Fe's Mössbauer splittings were mostly 1.6 to 3 times too large."}, "notes": ["The gradients are for atoms at rest. Vzz is the tensor's principal value of largest size. A coupling is the size of eQVzz/h, for the isotope's tabulated quadrupole moment Q (Stone, IAEA, INDC(NDS)-0833, 2021). A site's number counts its element's sites in the structure's order.", "Spin–orbit coupling is left out, which can move the gradients at and beside Ta. In our tests it moved some heavy elements' by next to nothing, and Bi's in Bi₂Se₃ by over half.", "The remaining notes are on the crystal's structure and ground state.", "r²SCAN puts the magnetic metals Cr, Fe and Co too low in energy beside many of their compounds, so one that has been made can seem unstable, most of all where that element is among its competing phases.", "r²SCAN can give a metal moments that are too large, or that the real one lacks, and can choose the wrong order."], "caution": "Some of these results are doubtful; see the notes after them.", "values": {"sites": {"Ta1": {"Vzz_1e21_V_per_m2": 2.44, "asymmetry": 0.8, "isotope": "181Ta", "quadrupole_coupling_size_MHz": 187, "highest_NQR_line_MHz": 37.4}, "Ta2": {"Vzz_1e21_V_per_m2": 7.12, "asymmetry": 0.34, "isotope": "181Ta", "quadrupole_coupling_size_MHz": 546, "highest_NQR_line_MHz": 116}, "Fe": {"Vzz_1e21_V_per_m2": -1.97, "asymmetry": 0.72}, "B1": {"Vzz_1e21_V_per_m2": 0.05, "asymmetry": 0.54, "Vzz_axis": "at right angles to c", "isotope": "11B", "quadrupole_coupling_size_MHz": 0.046, "highest_NQR_line_MHz": 0.024}, "B2": {"Vzz_1e21_V_per_m2": -0.17, "asymmetry": 0.5, "Vzz_axis": "along c", "isotope": "11B", "quadrupole_coupling_size_MHz": 0.165, "highest_NQR_line_MHz": 0.086}}}, "structure": {"cell": {"a": 9.048, "c": 3.18}, "sites": [["Ta", "1a", 0, 0, 0], ["Ta", "6j", 0.0842, 0.3772, 0], ["Fe", "6k", 0.161, 0.6453, 0.5], ["B", "2c", "1/3", "2/3", 0], ["B", "6k", 0.0716, 0.8422, 0.5]], "relaxed_in": "r²SCAN", "starting_structure": "a guess, made by putting other elements into another crystal's structure, and relaxing or resizing it with learned potentials"}, "ground_state": {"method": "r²SCAN", "program": "dft", "energy_above_hull_meV_per_atom": 44, "magnetic_order": "antiferromagnetic"}, "notes_on_the_results": {"notes": ["By Löwdin's projections, B1's p orbital along the axis of Vzz holds 0.98 electrons, and the two across it 0.97 each on average; B2's p orbital along the axis of Vzz holds 0.94 electrons, and the two across it 0.89 each on average. These counts move charge from anions to cations, so they compare only between sites with like neighbours, and to about 0.03 electron. In our tests an imbalance of under 0.2 electron followed the gradient poorly.", "At Ta1, Ta2 and Fe, a coarser mesh of k-points may change the gradient by up to a quarter, or by 0.04 × 10²¹ V/m² where it is small.", "The gradients are those of the magnetic state, whose order, uneven filling of the orbitals or slight distortion can give a site a gradient or an asymmetry that the structure's symmetry forbids. Where it makes a site's atoms differ, the largest is given. Vzz runs from −0.168 to −0.152 at B2, from +6.86 to +7.12 at Ta2 and from −1.97 to +1.11 at Fe. An NQR line leaves out the hyperfine field of that order, which would split it.", "Where the asymmetry is near 1, Vzz's sign and axis say little.", "The remaining notes are on the crystal's structure and ground state.", "A non-collinear magnetic order, of which none was calculated, is likely to be lower.", "In its magnetic order, a distortion shifts atoms by up to 0.01 Å, which is averaged out in the structure that is given."]}, "run_times": {"this_property": ["r²SCAN single point with electric field gradients, 2 runs (21 atoms, spin-polarised): 3.1 min (384 k-points) and 5.5 min (816 k-points) on 16 vCPUs (AMD EPYC).", "r²SCAN single point (21 atoms, 384 k-points, spin-polarised): 4.1 min on 16 vCPUs (AMD EPYC).", "Together these used 3.4 vCPU-hours."]}}